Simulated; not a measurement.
{"formula": "La2YCo9", "space_group": "R-3m", "property": "band gap", "method": {"name": "HSE06, without phonons or spin–orbit coupling", "program": "dft", "known_error": "In our tests HSE06 closed several narrow gaps, of up to 0.3 eV, and an optical one of 0.75 eV. A zero can also be false where the real crystal has a lower symmetry."}, "notes": ["The remaining notes are on the crystal's structure and ground state.", "r²SCAN puts the magnetic metals Cr, Fe and Co too low in energy beside many of their compounds, so one that has been made can seem unstable, most of all where that element is among its competing phases.", "r²SCAN can give a metal moments that are too large, or that the real one lacks, and can choose the wrong order."], "structure": {"cell": {"a": 5.101, "c": 24.658}, "sites": [["La", "6c", 0, 0, 0.1429], ["Y", "3a", 0, 0, 0], ["Co", "3b", 0, 0, 0.5], ["Co", "6c", 0, 0, 0.3261], ["Co", "18h", 0.1562, 0.8438, 0.41]], "relaxed_in": "r²SCAN", "starting_structure": "a calculated one from the Alexandria database"}, "values": {"band_gap_eV": 0.0}, "ground_state": {"method": "r²SCAN", "program": "dft", "energy_above_hull_meV_per_atom": 86, "band_gap_eV": 0.0, "magnetic_order": "ferromagnetic"}, "notes_on_the_results": {"notes": ["Neither spin has a gap at the Fermi level in HSE06."]}, "run_times": {"this_property": ["HSE06 single point with band energies (12 atoms, 108 k-points, bands at 8 k-points, spin-polarised): 3.1 min on 16 vCPUs (Intel Xeon).", "HSE06 single point (12 atoms, 108 k-points, spin-polarised): 2.5 min on 16 vCPUs (Intel Xeon).", "Together these used 90 vCPU-minutes."]}}